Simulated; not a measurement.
{"formula": "CrSnSbO6", "space_group": "P4_2nm", "property": "magnetic ordering temperature, exchange couplings and magnons", "method": {"name": "r²SCAN+U (U = 1 eV on Cr) fit to collinear orders' energies, with a classical Monte Carlo", "program": "The DFT code and UppASD 6.0.2", "known_error": "On oxides and fluorides with a U it was mostly too low, and came within a quarter of the measured ordering temperature for 7 of 9 in our first test but only 1 of 11 in a second, where it gave 0.1 to 2 times the measured one, and it was far too high for a ferromagnetic iodide."}, "notes": ["These values belong to the calculated collinear order, which may well not be the real one, and another order would have others.", "The couplings are from the energies of collinear orders, with the relaxed crystal held. 14 runs were made, in cells of up to 36 atoms. The k-meshes have 24 to 75 points.", "The model leaves out anisotropy, which can hold a collinear order against a small gain.", "The Curie–Weiss temperature is much rougher than an ordering temperature, and can have the wrong sign where couplings compete.", "A coupling's neighbours are the number of such pairs that an atom of its first site has, on average.", "With the same couplings, quantum spins S would have mean-field and Curie–Weiss temperatures (S + 1)/S times as large as these classical ones.", "With a U the couplings and magnons may still be too strong. Classical spins order too low, which can hide that in the temperature.", "The values leave out spin–orbit coupling.", "The remaining notes are on the crystal's structure and ground state.", "In our tests on oxides, the gap in r²SCAN with a U missed measured ones by 0.5 eV on average, and was about as often too wide as too narrow.", "r²SCAN+U can choose the wrong magnetic order, or give one to a crystal that really has none."], "caution": "Some of these results are doubtful; see the notes after them.", "structure": {"cell": {"a": 4.654, "c": 9.33}, "sites": [["Cr", "2a", 0, 0, 0], ["Sn", "2a", 0, 0, 0.3325], ["Sb", "2a", 0, 0, 0.666], ["O", "4c", 0.1884, 0.1884, 0.8322], ["O", "4c", 0.197, 0.197, 0.5044], ["O", "4c", 0.1973, 0.1973, 0.1627]], "relaxed_in": "r²SCAN+U (U = 1 eV on Cr)", "starting_structure": "a calculated one from the Materials Project"}, "values": {"neel_temperature_K": null, "mean_field_temperature_K": null, "curie_weiss_temperature_K": -3.1, "model_keeps_the_order": false, "magnon_bandwidth_meV": null, "mean_spins_with_what_they_induce_μB": {"Cr": 3.0}, "chief_couplings": [{"pair": "Cr–Cr", "distance_Å": 4.65, "neighbours": 4, "spins": "half opposed", "J_meV": 0.04}, {"pair": "Cr–Cr", "distance_Å": 5.71, "neighbours": 8, "spins": "half opposed", "J_meV": 0.03}, {"pair": "Cr–Cr", "distance_Å": 6.58, "neighbours": 2, "spins": "opposed", "J_meV": -0.59}, {"pair": "Cr–Cr", "distance_Å": 9.33, "neighbours": 2, "spins": "parallel", "J_meV": -0.02}]}, "ground_state": {"method": "r²SCAN+U", "program": "dft", "energy_above_hull_meV_per_atom": 0, "magnetic_order": "antiferromagnetic"}, "notes_on_the_results": {"notes": ["They are fitted to E = −Σ J e·e over pairs of unit vectors, so a positive J favours parallel spins. There are 5 couplings, out to 9.3 Å, which take in those of longer bonds. The fit has no separate term for 3 bonds within that reach. The fit misses the energies by 0.01 meV per spin, where those energies span 1.3 meV per spin.", "All of one atom's couplings add up to: Cr +1.15 meV. In such a sum each counts as positive where it favours this order. In the model, parallel spins lie 0.97 meV per spin above this order, with the structure held.", "Cooled in UppASD, the model ends in a spiral or canted state, 0.03 meV per spin below this order. That gain is 5.3% of the cooled state's energy. In that state the Cr–Cr pairs at 5.71 Å that are opposed in this order have a mean cosine of 0.00, and the Cr–Cr pairs at 5.71 Å that are parallel in this order have a mean cosine of 0.00.", "In a classical Monte Carlo (UppASD) the cooled state orders at 0.89 K, against 4.7 K in mean field. Since that state isn't the collinear order that was calculated, neither of its temperatures is given as a value. Many other orders have almost the same energy, and the order in which the simulated sample began may only be frozen in, so the Monte Carlo's figure is an upper bound."]}, "run_times": {"this_property": ["r²SCAN+U single point, 5 runs (36 atoms, spin-polarised): from 15 s to 27 s (both of those: 32 k-points) on 16 vCPUs (AMD EPYC), summing to 1.8 min.", "r²SCAN+U single point, 9 runs (spin-polarised): from 22 s (18 atoms, 75 k-points) to 60 s (36 atoms, 24 k-points) on 4 vCPUs (AMD EPYC), summing to 6.1 min.", "UppASD, classical Heisenberg Monte Carlo temperature scan with the model's ground state (4 spins and 32 couplings per cell, supercells of some thousands of spins): 51 s on 16 vCPUs (AMD EPYC).", "Together these used 66 vCPU-minutes."]}}